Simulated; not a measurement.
{"formula": "KVMo2O8", "space_group": "C2/c", "property": "magnetocrystalline anisotropy and orbital moments", "method": {"name": "r²SCAN with spin–orbit coupling, in the projected form, by second variation, without the spins' canting", "program": "dft", "known_error": "Our tests hardly cover such a crystal, and so don't give its error. r²SCAN has no unique form for spins that can tilt. On 60 random magnets with small cells, in the DFT code but with older PAW data and coarser k-meshes, the spin–orbit part in its multicollinear form, which we trust less, differed from the projected form's by a median of 21%, and had the other sign for 6."}, "notes": ["These values belong to the calculated collinear order, which may well not be the real one, and another order would have others.", "The anisotropy is for 0 K, and includes the dipolar energy. We haven't tested the orbital moments against measurements.", "The remaining notes are on the crystal's structure and ground state.", "In our tests on oxides, the gap in r²SCAN with a U missed measured ones by 0.5 eV on average, and was about as often too wide as too narrow.", "r²SCAN+U can choose the wrong magnetic order, or give one to a crystal that really has none."], "caution": "Some of these results are doubtful; see the notes after them.", "values": {"anisotropy_constant_MJ_per_m3": 0.053, "anisotropy_energy_meV_per_magnetic_atom": 0.065, "easy_axis": "[−0.89 0 1]", "hard_axis": "b", "direction_is_clear_of_the_known_error": null, "spin_magnetisation_T": 0.12, "orbital_moments_μB": {"spins along [−0.89 0 1]": {"V": -0.042, "Mo": -0.003}, "spins along [0.43 0 1]": {"V": -0.035, "Mo": -0.003}}}, "structure": {"cell": {"a": 17.589, "b": 5.749, "c": 9.065, "beta": 119.74}, "sites": [["K", "4e", 0, 0.6714, 0.25], ["V", "4c", 0.25, 0.25, 0], ["Mo", "8f", 0.1488, 0.2231, 0.2654], ["O", "8f", 0.0442, 0.2803, 0.105], ["O", "8f", 0.1464, 0.06, 0.8502], ["O", "8f", 0.1784, 0.4483, 0.4198], ["O", "8f", 0.2205, 0.2197, 0.1809]], "relaxed_in": "r²SCAN+U (U = 1 eV on V and 2.7 eV on Mo)", "starting_structure": "a guess, made by putting other elements into another crystal's structure, and relaxing or resizing it with learned potentials"}, "ground_state": {"method": "r²SCAN+U", "program": "dft", "energy_above_hull_meV_per_atom": 3, "magnetic_order": "ferromagnetic", "kind_of_order_is_decided_in_this_method": false}, "notes_on_the_results": {"notes": ["These values may be far off, even in sign, since it is an insulator whose V has 2 of one spin's d orbitals, and none of the other's, over 80% full.", "Spin–orbit coupling is added to the collinear state by second variation. In r²SCAN the spin moments within atomic spheres are V 1.44, Mo 0.04 μB. This calculation leaves out the U, so its moments and gap differ from the ground state's. Without spin–orbit coupling, and on a rough k-mesh, the gap is about 0.8 eV.", "The easiest direction comes out as [−0.89 0 1]. Spins along [0.43 0 1] cost 0.065 meV per magnetic atom more, and along b, the hardest, 0.111. The barrier between the first two is K = 0.053 MJ/m³. In our tests on insulators semilocal functionals have missed by as much as this K, so which direction is easiest is in some doubt.", "In meV per magnetic atom, the energy along [0.43 0 1] less that along [−0.89 0 1] is made of +0.065 from spin–orbit coupling in second variation and +0.000 from the dipolar fields between the atoms (without a sample's shape). Half the change in each element's spin–orbit energy is K +0.000, V +0.055, Mo +0.009, O +0.001. That splits what two elements cause together equally between them, and would add up to the first part if second order were exact.", "Orbital moments are means over a site's atoms, projected on orthogonalised (Löwdin) atomic orbitals, in second variation, and positive where parallel to the atom's spin.", "The anisotropy field 2|K|/M would be 1.13 T and the hardness 2.20, but no field, magnetic hardness or energy product is given as a value where μ₀M is under 0.2 T.", "The dipolar part is summed over the spin density of the run without spin–orbit coupling. It leaves out each atom's field on itself, taking an atom to be all the points that lie nearest to it. With touching spheres as the atoms, it would be +0.001 meV per magnetic atom, in place of +0.000.", "In its projected form, r²SCAN sees the spin density only along the direction that is being tested, so a tilt of the spins away from that direction has no exchange field. Symmetry lets the spins cant when they lie along some of these directions. The projected form leaves out the energy of that canting, which can exceed the whole anisotropy, and reverse its sign. Second variation in the multicollinear form, which includes canting but can also give an ion a false anisotropy, above all one of spin ½, would make the whole energy along [0.43 0 1] less that along [−0.89 0 1] −0.004 meV per magnetic atom, in place of +0.065, and [1 0 0.92] the easiest direction.", "The finest k-mesh has 360 points, with a smearing of 0.05 eV. The directions are compared by their free energies at that smearing. The PAW data and the cutoff, of 594 eV, are the defaults of the DFT code.", "The remaining notes are on the crystal's structure and ground state.", "The magnetic order is undecided, since the lowest states are too close to rank with confidence."]}, "run_times": {"this_property": ["r²SCAN single point, 2 runs (24 atoms, spin-polarised): 48 s (45 k-points) and 52 s (36 k-points) on 4 vCPUs (Intel Xeon).", "NumPy and SciPy, dipolar sum over the spin density: 27 s on 4 vCPUs (Intel Xeon).", "r²SCAN single point with force-theorem magnetic anisotropy, continued from the converged state, 2 runs (24 atoms, 45 k-points, 360-point k-mesh for the non-self-consistent bands, spin-polarised): 6.0 to 8.4 min each on 4 vCPUs (Intel Xeon).", "Together these used 66 vCPU-minutes."]}}